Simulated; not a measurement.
{"formula": "CsFePO4·6H2O", "space_group": "P1", "property": "orbital make-up of the electronic states", "method": {"name": "r²SCAN+U (U = 2.5 eV on Fe), with Löwdin's projections of the states", "program": "our DFT code", "known_error": "In our tests on eleven compounds of Cr to Ni, VASP's U, which acts on other orbitals than our DFT code's, gave the d states 1 to 9 points more of the valence edge, in one made the lowest empty state another band's, and moved the d states' centre up by up to 0.4 eV and the anion's p down by up to 0.6 in the five where those were compared, while another choice of orbitals often changes a share by 10 to 60% of itself."}, "notes": ["Our DFT code projects the states on free atoms' orbitals, made orthogonal by Löwdin's method, and our own script averages over energy, so counts and shares are approximate.", "A shell's centre is the mean energy of the middle 80% of its filled states, over all its element's atoms, and its marks are the means around their 10% and 90% points. Its count includes its share of the bonds, so a formally empty shell has one too.", "What a shell has below the lowest energy that is counted, as in the 2s bands of N, O and F, is left out, so its count can be short.", "Energies are from the valence-band top, and states are counted down to −12 eV, or −17 for Cs 5p. A shell may have gaps between its marks, so its centre is a mean and needn't be a level. Weight in a distant band can pull a mark far out, and the centre too.", "The U lowers the filled states of the shell that it acts on and raises the empty ones, so these figures depend on its size.", "The shares of the highest filled and the lowest empty state are means over any states that are degenerate with them. Those within 0.3 eV can differ, since a flatter band nearby can outweigh that state.", "The rest of the states lies in shells that aren't named, such as most elements' outer s, or in no orbital, as between the atoms. At the lowest empty state it is so large that the named shells are a poor description. Most metals' empty p shells aren't projected on, so their neighbours' counts and shares take in part of that weight.", "The empty d shell of Cs isn't projected on, so the other atoms' shares take in part of that weight.", "These states are calculated without spin–orbit coupling, which would split Cs 5p.", "The remaining notes are on the crystal's structure and ground state.", "In our tests on oxides, the gap in r²SCAN with a U missed measured ones by 0.5 eV on average, and was about as often too wide as too narrow.", "r²SCAN+U can choose the wrong magnetic order, or give one to a crystal that really has none."], "caution": "The crystal's structure or ground state is in some doubt; see the notes after the results.", "structure": {"cell": {"a": 7.031, "b": 7.032, "c": 7.015, "alpha": 90.45, "beta": 61.25, "gamma": 61.09}, "sites": [["Cs", "1a", 0.0045, 0.0087, -0.0123], ["Fe", "1a", 0.5031, 0.7619, 0.2331], ["H", "1a", 0.0217, 0.5165, 0.874], ["H", "1a", 0.0185, 0.5146, 0.1093], ["H", "1a", 0.3767, 0.1271, 0.5284], ["H", "1a", 0.3734, 0.5143, 0.0864], ["H", "1a", 0.3923, 0.1545, 0.0999], ["H", "1a", 0.4116, 0.4675, 0.4787], ["H", "1a", 0.6022, 0.898, 0.5313], ["H", "1a", 0.605, 0.508, 0.8518], ["H", "1a", 0.6228, 0.9228, 0.8719], ["H", "1a", 0.6428, 0.4681, 0.4743], ["H", "1a", 0.9823, 0.8964, 0.4921], ["H", "1a", 0.9851, 0.1284, 0.4911], ["P", "1a", 0.0027, 0.5051, 0.5008], ["O", "1a", 0.0893, 0.9602, 0.4198], ["O", "1a", 0.174, 0.4253, 0.236], ["O", "1a", 0.1795, 0.4169, 0.5935], ["O", "1a", 0.4623, 0.9604, 0.5015], ["O", "1a", 0.463, 0.592, 0.0169], ["O", "1a", 0.5291, 0.988, 0.039], ["O", "1a", 0.5565, 0.4891, 0.3919], ["O", "1a", 0.8267, 0.7696, 0.5908], ["O", "1a", 0.8302, 0.4086, 0.5814], ["O", "1a", 0.9142, 0.5884, 0.0428]], "relaxed_in": "r²SCAN+U (U = 2.5 eV on Fe)", "starting_structure": "a calculated one from the Alexandria database"}, "values": {"filled_shells": {"Cs 5p": {"electrons_per_atom": 6.0, "centre_eV": -8.19, "lower_mark_eV": -8.2, "upper_mark_eV": -8.0}, "Fe 3d": {"electrons_per_atom": 6.2, "centre_eV": -3.18, "lower_mark_eV": -6.4, "upper_mark_eV": -0.3}, "H 1s": {"electrons_per_atom": 0.4, "centre_eV": -8.85, "lower_mark_eV": -9.8, "upper_mark_eV": -5.8}, "P 3p": {"electrons_per_atom": 1.1, "centre_eV": -6.2, "lower_mark_eV": -8.4, "upper_mark_eV": -4.5}, "O 2p": {"electrons_per_atom": 5.1, "centre_eV": -5.0, "lower_mark_eV": -9.2, "upper_mark_eV": -2.4}}, "shares_within_0.3_eV_of_the_valence_band_top_percent": {"Fe 3d": 94, "O 2p": 5, "the rest": 1}, "shares_within_0.3_eV_of_the_conduction_band_bottom_percent": {"Fe 3d": 89, "O 2p": 2, "H 1s": 2, "the rest": 8}, "shares_of_the_highest_filled_state_percent": {"Fe 3d": 93, "O 2p": 5, "the rest": 1}, "shares_of_the_lowest_empty_state_percent": {"H 1s": 12, "the rest": 87}, "other_spins_edge_below_the_valence_band_top_eV": 1.46, "other_spins_edge_above_the_conduction_band_bottom_eV": 0.08, "top_and_bottom_have_opposite_spins": true}, "ground_state": {"method": "r²SCAN+U", "program": "our DFT code", "energy_above_hull_meV_per_atom": 0, "magnetic_order": "ferromagnetic", "kind_of_order_is_decided_in_this_method": false}, "notes_on_the_results": {"notes": ["The highest energy at which Cs 5p holds most of the states is −8.10 eV, with no empty range between that and the next filled states.", "The remaining notes are on the crystal's structure and ground state.", "The lowest calculated mixture of competing phases rests on the fitted energy of Fe, with which that metal's compounds are usually off by 0.1 eV for each of its atoms, and seldom by over 0.3. Alloys and other metal-rich compounds of Fe are left out in r²SCAN+U, and one of them might lower the mixture.", "The magnetic order is undecided, since the lowest states are too close to rank with confidence. The spins lie 7.0 Å or more apart and hardly couple, so they would be paramagnetic at all but the lowest temperatures.", "The electrons with a U may settle in several states, and this is the lowest that a search found in this cell."]}, "run_times": {"this_property": ["Our DFT code, r²SCAN+U single point with density of states (25 atoms, 5×5×5 k-mesh, 1,100-point k-mesh for the density of states, spin-polarised): 8.8 min on 16 vCPUs (Intel Xeon)."]}}